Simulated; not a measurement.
{"formula": "Ge3Sb2O9", "space_group": "P6_3/m", "property": "Seebeck coefficient against doping and temperature", "of": {"carriers": "holes"}, "method": {"name": "Boltzmann equation at a constant relaxation time, on HSE06's bands with spin–orbit coupling, as our own script fitted them to its levels and r²SCAN's", "program": "The DFT code and BoltzTraP2 26.3.1", "known_error": "In our only tests with gaps over 1 eV in r²SCAN, on three oxides and TiCoSb, whose gaps reach 2.2 eV, it fell short of all 14 measured coefficients, typically by a third. Our checks add no k-points between the lines that a note describes, so a value can occasionally be off by several times what they show, above all where many bands cross near an edge, as in a supercell."}, "notes": ["Each mass is that of one parabolic band with as many holes and the same conductivity or Seebeck coefficient.", "The values without an axis are for grains of all orientations side by side.", "While one sign of carrier conducts, the coefficient depends on how the relaxation time changes with energy, and not on its length. The second set of values has scattering in proportion to the density of states, which in doped crystals missed measurements by more, nearly always falling short, and sometimes had the wrong sign.", "The highest power factor is sought among the dopings of 10¹⁷ to 10²¹ per cm³ that give the coefficient the carriers' own sign, and leave the Fermi level within 0.5 eV of the gap.", "Doping only moves the Fermi level in the static crystal's bands, which is crude at 10²¹ per cm³. Phonon drag and polarons are left out, and whether the crystal can be so doped or so heated isn't calculated.", "The remaining notes are on the crystal's structure and ground state.", "The gap in r²SCAN+rVV10 is typically 20 to 30% too narrow, by our tests."], "values": {"net_doping_per_cm3": [1e+18, 1e+19, 1e+20, 1e+21], "seebeck_coefficient_microvolt_per_K": {"300 K": [551, 354, 170, 49], "600 K": [643, 445, 252, 90], "900 K": [693, 495, 298, 117]}, "seebeck_coefficient_with_scattering_by_density_of_states_microvolt_per_K": {"300 K": [503, 307, 127, null], "600 K": [589, 392, 200, 48], "900 K": [640, 442, 247, 77]}, "seebeck_coefficient_by_axis_microvolt_per_K": {"a": {"300 K": [550, 352, 167, 43], "600 K": [636, 439, 245, 75], "900 K": [681, 482, 286, 100]}, "c": {"300 K": [553, 356, 172, null], "600 K": [649, 452, 259, 101], "900 K": [703, 505, 309, 130]}}, "conductivity_over_relaxation_time_1e18_per_ohm_m_s": {"300 K": [0.018, 0.18, 1.8, 15], "600 K": [0.017, 0.17, 1.7, 14], "900 K": [0.015, 0.15, 1.5, 13]}, "conductivity_over_relaxation_time_by_axis_1e18_per_ohm_m_s": {"a": {"300 K": [0.014, 0.14, 1.3, 11], "600 K": [0.012, 0.12, 1.2, 9.4], "900 K": [0.011, 0.11, 1.0, 8.2]}, "c": {"300 K": [0.028, 0.28, 2.7, 25], "600 K": [0.027, 0.26, 2.6, 24], "900 K": [0.025, 0.25, 2.5, 23]}}, "fermi_level_below_the_valence_band_top_eV": {"300 K": [-0.1, -0.04, 0.04, 0.21], "600 K": [-0.26, -0.14, -0.01, 0.19], "900 K": [-0.44, -0.26, -0.08, 0.17]}, "conductivity_mass_in_electron_masses": {"300 K": [1.5, 1.5, 1.6, 1.8], "600 K": [1.7, 1.7, 1.7, 2.0], "900 K": [1.8, 1.8, 1.9, 2.2]}, "seebeck_mass_in_electron_masses": {"300 K": [1.6, 1.6, 1.6, 1.7], "600 K": [1.6, 1.6, 1.6, 1.6], "900 K": [1.6, 1.6, 1.6, 1.5]}, "highest_power_factor_over_relaxation_time_1e10_W_per_m_K2_s": {"300 K": 5.3, "600 K": 14, "900 K": 20}, "doping_at_that_power_factor_per_cm3": {"300 K": 2e+20, "600 K": 4e+20, "900 K": 5e+20}, "seebeck_coefficient_at_that_power_factor_microvolt_per_K": {"300 K": 135, "600 K": 148, "900 K": 166}, "gap_of_these_bands_eV": 4.45}, "structure": {"cell": {"a": 7.061, "c": 9.54}, "sites": [["Ge", "6h", 0.0815, 0.29, 0.25], ["Sb", "4f", "1/3", "2/3", 0.5184], ["O", "6h", 0.2649, 0.1917, 0.25], ["O", "12i", 0.0976, 0.433, 0.0985]], "relaxed_in": "r²SCAN+rVV10", "starting_structure": "a measured one from the Crystallography Open Database"}, "ground_state": {"method": "r²SCAN+rVV10", "program": "dft", "energy_above_hull_meV_per_atom": 54, "magnetic_order": "none"}, "notes_on_the_results": {"notes": ["The bands are r²SCAN's, corrected by a fit to HSE06's own levels at 36 k-points. Near the edges the fit misses a point that is left out of it by about 2 meV, on average.", "The bands have a gap of 4.45 eV, against a gap of 3.63 eV in r²SCAN with spin–orbit coupling.", "Within 0.3 eV of their top, the valence bands have maxima at Γ (one valley).", "The sums count the calculated bands' states within 1.2 eV of the band edges, with BoltzTraP2's limit on the Fermi function's argument (fd._FD_XMAX) set to 60. For the second set, our script finds the mean squared velocity at each energy in bins of 0.005 meV, on up to eight randomly shifted k-meshes.", "BoltzTraP2 interpolated the bands from 180 k-points that symmetry leaves distinct, and misses further points near the edges by about 1 meV. The crystal's lattice planes lie up to 9.5 Å apart, so each k-point near a band edge was put on a line of 16 across the zone, at right angles to those planes. As a check, the sums were repeated with lines of half as many, and with a Fourier series that is smoother from one line to the next, each time with other random shifts. That changes the given tables of Seebeck coefficients and conductivities by 5% or less, with a coefficient's size taken as at least 86 μV/K and at most 500. Any that it changes by over 5%, or doesn't give, is null, as is an axis's coefficient wherever its conductivity is. So is any mass or power factor that rests on one, or itself changes by over 10%, or whose best doping isn't settled."]}, "run_times": {"this_property": ["r²SCAN single point (28 atoms, 48 k-points): 13 s on 4 vCPUs (AMD EPYC).", "r²SCAN single point (28 atoms, 108 k-points): 10 s on 16 vCPUs (AMD EPYC).", "r²SCAN single point with band energies, 3 runs (28 atoms, 48 k-points): from 8 s (bands at 14 k-points) to 14 s (bands at 39 k-points) on 16 vCPUs (AMD EPYC), summing to 31 s.", "r²SCAN+SOC single point with band energies, 4 runs (28 atoms, 48 k-points): from 16 s (bands at 18 k-points) to 56 s (bands at 45 k-points) on 16 vCPUs (AMD EPYC), summing to 2.4 min.", "Gaussian-process model of a hybrid's correction to the bands, 3 runs: 2 s each on 4 vCPUs (AMD EPYC), summing to 6 s.", "HSE06+SOC single point with band energies, 5 runs (28 atoms, 18 k-points, bands at 6 k-points, light settings): 93 s to 2.6 min each on 32 vCPUs (AMD EPYC), summing to 12 min.", "r²SCAN+SOC single point with band energies, 2 runs (28 atoms, 48 k-points): 1.8 min (bands at 57 k-points) and 5.6 min (bands at 58 k-points) on 16 vCPUs (Intel Xeon).", "BoltzTraP2, band interpolation and Boltzmann transport, 3 runs (28 atoms, 8 bands): from 12 s (100 irreducible k-points) to 14 s (180 irreducible k-points) on 4 vCPUs (AMD EPYC), summing to 40 s.", "BoltzTraP2, band interpolation and search for valleys (28 atoms, 8 bands, 71 irreducible k-points): 3 s on 4 vCPUs (AMD EPYC).", "Together these used 9.0 vCPU-hours."]}}